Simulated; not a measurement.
{"formula": "BiSb3O9", "space_group": "P2_1/m", "property": "point defect", "of": {"defect": "Pb on Bi's site"}, "method": {"name": "HSE06 supercell at one k-point, with the atoms held where r²SCAN left them after a search in PBEsol, and corrected for its size", "program": "VASP 6.6.1, with our DFT code for the band gap and the permittivities, and pydefect 0.10.1 for the correction"}, "notes": ["Charges from +1 to −1 were calculated, in a supercell of 104 atoms whose images lie 11.0 Å apart. There, at one mean-value k-point, away from Γ, VASP relaxed nine defect structures with PBEsol, and then, with r²SCAN, the best at each charge that the defect held. A relaxation stops, often at its first step in the second functional, once it is predicted to gain under 4 meV more in the first or 8 meV in the second, and that gain is counted. One that runs out of steps may have up to 50 meV left. The size correction (after Kumagai and Oba) uses a static permittivity of 15 to 25 by axis.", "Spin–orbit coupling is left out, and could move a level in the 6p shell of Pb by half an eV or more, though hardly one in its 6s shell.", "Only the nearest neighbours are listed, so longer bonds may be left out."], "caution": "Some of these results are doubtful; see the notes after them.", "structure": {"cell": {"a": 5.456, "b": 7.516, "c": 8.077, "beta": 93.85}, "sites": [["Bi", "2e", 0.0461, 0.25, 0.4316], ["Sb", "2a", 0, 0, 0], ["Sb", "4f", 0.4704, 0.0052, 0.6993], ["O", "2e", 0.1052, 0.25, 0.9909], ["O", "2e", 0.3519, 0.25, 0.6628], ["O", "2e", 0.4204, 0.25, 0.3072], ["O", "4f", 0.1514, 0.5555, 0.7826], ["O", "4f", 0.272, 0.5352, 0.4717], ["O", "4f", 0.3161, 0.5615, 0.1155]], "relaxed_in": "r²SCAN", "starting_structure": "a calculated one from the Alexandria database"}, "values": {"host_band_gap_eV": 3.68, "stable_charges": [1, 0, -1], "transition_levels": [{"charges": "+1/0", "above_valence_band_eV": 0.82, "below_conduction_band_eV": 2.86}, {"charges": "0/-1", "above_valence_band_eV": 0.98, "below_conduction_band_eV": 2.7}]}, "ground_state": {"method": "r²SCAN", "program": "our DFT code", "energy_above_hull_meV_per_atom": 2, "magnetic_order": "none"}, "notes_on_the_results": {"notes": ["VASP then ran HSE06 on four of the defect's structures and on the perfect cell, with the atoms held. Those are the states that were stable in r²SCAN or might become so, and the hybrid hasn't tested any other charge. The valence-band top is the perfect cell's highest level, moved by r²SCAN's step from its k-point to the true top, and the gap of 3.7 eV is HSE06's by our DFT code. These values leave out spin–orbit coupling, which narrows the ground state's gap by 0.05 eV.", "As the Fermi level rises through the gap, the defect's charge goes from +1 to 0, then −1. (+1/0) lies 0.82 eV above the valence-band top and 2.86 eV below the conduction-band bottom. (0/−1) lies 0.98 eV above the valence-band top and 2.70 eV below the conduction-band bottom.", "Counting from the valence-band top, the study from r²SCAN's energies, in the same gap, has (+1/0) at 1.05 eV; (0/−1) at 1.23 eV.", "At a charge of −1, it has 8 O at 2.50 to 2.61 Å, where Bi had 8 O at 2.34 to 2.53 Å. At a charge of 0, with one unpaired electron and 33% of the atoms' spin on one Pb, it has 8 O at 2.38 to 2.53 Å, where Bi had 8 O at 2.34 to 2.53 Å. At a charge of +1, it has 8 O at 2.28 to 2.44 Å, where Bi had 8 O at 2.34 to 2.53 Å.", "The charge 0 is stable by only 0.08 eV, which is within this method's error, so it may not be stable at all. In such a compound of Bi, HSE06's gap may be too wide as well as too narrow, and the levels' depths err with it.", "The remaining notes are on the crystal's structure and ground state.", "Without spin–orbit coupling, a wide gap in r²SCAN of an oxide of Bi is typically within about 10% of the measured edge of absorption."], "on_the_method": {"known_error": "Only two deep acceptors' levels were checked, which were 0.06 and 0.13 eV deeper than measured."}}, "run_times": {"this_property": ["Our DFT code, HSE06 single point with band energies (26 atoms, 36 k-points, bands at 3 k-points): 3.5 min on 16 vCPUs (AMD EPYC).", "Our DFT code, r²SCAN single point with band energies (26 atoms, 72 k-points, bands at 4 k-points): 11 s on 16 vCPUs (AMD EPYC).", "Our DFT code, r²SCAN DFPT Γ-point phonons, permittivity and Born charges with their ground state (26 atoms, 48 k-points, further k-points of its own for the field's response): 89 s on 16 vCPUs (AMD EPYC).", "pydefect, finite-size charge corrections, 17 runs: 2 to 3 s each on 4 vCPUs, summing to 47 s.", "Its runs, timed or not, include those on the perfect crystal, and the semilocal search for the defect's structures."]}}